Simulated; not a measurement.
{"formula": "CeIrH6", "space_group": "R-3m", "property": "refractive index and optical absorption", "method": {"name": "r²SCAN by independent particles, moved to HSE06's gap, without excitons, local fields, phonons or spin–orbit coupling", "program": "dft", "known_error": "We have no test on magnets, and in our tests on 54 other crystals with direct gaps over 1.2 eV, it missed the refractive index measured below the gap by 3% on average."}, "notes": ["Spin–orbit coupling, which is left out, splits a partly filled f shell, and may change the gap and this spectrum markedly.", "The onsets share the error of HSE06's gap. We have no test on such magnets, and in our tests on 44 magnetic insulators of 3d metals HSE06 missed the measured gap by 0.7 eV on average.", "Coordinates of k are in the reciprocal axes of the conventional cell.", "The remaining notes are on the crystal's structure and ground state.", "r²SCAN leaves the 4f electron of trivalent Ce at the Fermi level, which can make an insulator a metal. A partly filled 4f shell has several states in r²SCAN, and a calculation can end in one that is up to 0.1 eV per atom above the lowest.", "r²SCAN can choose the wrong magnetic order, or give one to a crystal that really has none."], "caution": "Some of these results are doubtful; see the notes after them.", "structure": {"cell": {"a": 4.625, "c": 11.838}, "sites": [["Ce", "3a", 0, 0, 0], ["Ir", "3b", 0, 0, 0.5], ["H", "18h", 0.1609, 0.8391, 0.2433]], "relaxed_in": "r²SCAN", "starting_structure": "a calculated one from the Open Quantum Materials Database"}, "values": {"refractive_index_at_long_wavelengths": 2.26, "electronic_permittivity": 5.1, "refractive_index_at_589_nm": 2.31, "refractive_index_at_589_nm_by_polarisation": {"across c": 2.3, "along c": 2.33}, "birefringence_at_long_wavelengths": 0.026, "birefringence_at_589_nm": 0.031, "abbe_number": 32, "onset_of_direct_absorption_at_1_per_μm_eV": 3.75, "onset_above_band_gap_eV": 0.39, "onset_of_direct_absorption_at_10_per_μm_eV": 5.59, "direct_absorption_at_589_nm_per_μm": 0, "efficiency_of_an_ideal_solar_cell_0.5_μm_thick_by_direct_absorption_percent": 0.4}, "ground_state": {"method": "r²SCAN", "program": "dft", "energy_above_hull_meV_per_atom": 0, "magnetic_order": "ferromagnetic", "kind_of_order_is_decided_in_this_method": false}, "notes_on_the_results": {"notes": ["Every transition is moved up by 2.72 eV, which makes the least direct gap 3.72 eV, as in HSE06. The band gap in HSE06 is 3.36 eV, and without phonons nothing is absorbed between the two.", "The transition across r²SCAN's least direct gap, at the zone-boundary point k = (0, 0.5, 1), is forbidden or nearly so: its Kane energy 2|p|²/m is under 0.01 eV. The first transition at that point whose mean Kane energy is 1 eV or more lies 2.61 eV higher.", "The polarisations' onsets lie close together: their spread, from where one reaches 1 per μm to where all do, is 0.05 eV.", "Up to 11 eV, the mean ε₂, smoothed by 0.1 eV, has peaks of 0.58 at 3.9 eV, 0.32 at 4.5 eV, 8.1 at 7.3 eV and 7.1 at 10.3 eV.", "The shift exceeds the gap that it corrects, so the strength of the absorption near the edge is uncertain. Where that absorption is strong, the index is uncertain too, even at long wavelengths. In a magnet one shift for all transitions is crude, and those within an ion's own shell, which colour many such crystals, are missing. If p, d or f levels of Ir form a band edge, spin–orbit coupling mixes them, which can brighten a weak or forbidden transition, though not one that parity forbids. r²SCAN misplaces the f levels of Ce, so the transitions from or to them are unreliable.", "The remaining notes are on the crystal's structure and ground state.", "The magnetic order is undecided, since the lowest states are too close to rank with confidence.", "Beside the open 4f shell of trivalent Ce, the gap in r²SCAN usually opens at the 4f levels, and one of this size was typically a third of HSE06's in our tests."]}, "run_times": {"this_property": ["HSE06 single point with band energies (8 atoms, 98 k-points, bands at 4 k-points, spin-polarised): 39 s on 16 vCPUs (AMD EPYC).", "r²SCAN single point with independent-particle optics, 2 runs (8 atoms, 8×8×8 k-mesh, spin-polarised): 15 s (1 k-point for the optics, 28 empty bands) and 2.8 min (37 empty bands, k·p interpolation between the k-points) on 4 vCPUs (AMD EPYC).", "Together these used 23 vCPU-minutes."]}}